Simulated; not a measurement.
{"formula": "YZn2", "space_group": "Fd-3m", "property": "Bader charges", "method": {"name": "r²SCAN, with Bader's analysis of the density", "program": "our DFT code", "known_error": "In our tests on over 100 crystals, our DFT code's and VASP's mean charges of an element differed by 0.01 e in the median, and by about 0.3 e at most, in perchlorates, where our DFT code's match a calculation with all the electrons."}, "notes": ["A Bader charge is not an oxidation state: in a salt it's usually smaller, and in an alloy it also counts how the atoms share the space.", "Our own script averages the atoms' charges, and gives any maximum of the density on a bond between two like atoms of a non-metal or metalloid to those atoms.", "Electrons between the atoms, as in an electride, count as an atom's unless the density has a maximum there."], "structure": {"origin_choice": 2, "cell": {"a": 7.671}, "sites": [["Y", "8a", 0.125, 0.125, 0.125], ["Zn", "16d", 0.5, 0.5, 0.5]], "relaxed_in": "r²SCAN", "starting_structure": "a calculated one from the Materials Project"}, "values": {"mean_charges_e": {"Y": 1.45, "Zn": -0.73}, "mean_basin_volumes_Å3": {"Y": 16.9, "Zn": 19.7}}, "ground_state": {"method": "r²SCAN", "program": "our DFT code", "energy_above_hull_meV_per_atom": 72, "magnetic_order": "none"}, "notes_on_the_results": {"notes": ["The remaining notes are on the crystal's structure and ground state.", "The crystal lies 72 meV per atom above another structure of this formula, one built by analogy with a form of TbZn₂, in space group Imma."]}, "run_times": {"this_property": ["Our DFT code, r²SCAN single point with Bader charges (6 atoms, 9×9×9 k-mesh): 15 s on 4 vCPUs (Intel Xeon)."]}}